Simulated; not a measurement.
{"formula": "Hf5Fe3", "space_group": "P4/mmm", "property": "plasma frequency and Fermi velocity", "method": {"name": "r²SCAN", "program": "The DFT code and BoltzTraP2 26.3.1", "known_error": "In our tests on 28 metals, its plasma frequencies missed the measured ones by 13% in the median and were mostly too high, most of all in the magnets Fe and FeSn, at 1.7 and 2.6 times the measured."}, "notes": ["BoltzTraP2 interpolated the bands from 156 irreducible k-points. The sums over the Fermi surface are at 300 K, without spin–orbit coupling. The plasma frequency is Drude's, unscreened. All electrons are taken to have one mean free path λ, which isn't calculated. Correlations that make electrons heavier are left out.", "These are the figures of the magnetic order that is given, and can change much with that order.", "The remaining notes are on the crystal's structure and ground state.", "r²SCAN puts the magnetic metals Cr, Fe and Co too low in energy beside many of their compounds, so one that has been made can seem unstable, most of all where that element is among its competing phases.", "r²SCAN can give a metal moments that are too large, or that the real one lacks, and can choose the wrong order."], "structure": {"cell": {"a": 3.179, "c": 13.815}, "sites": [["Hf", "1a", 0, 0, 0], ["Hf", "2g", 0, 0, 0.224], ["Hf", "2h", 0.5, 0.5, 0.3878], ["Fe", "1b", 0, 0, 0.5], ["Fe", "2h", 0.5, 0.5, 0.1157]], "relaxed_in": "r²SCAN", "starting_structure": "a calculated one from the Alexandria database"}, "values": {"plasma_frequency_eV": 3.23, "rms_fermi_velocity_1e5_m_per_s": 3.35, "resistivity_times_mean_free_path_1e-16_ohm_m2": 18.6, "lowest_plasma_frequency_eV": 2.48, "highest_plasma_frequency_eV": 3.55, "resistivity_times_mean_free_path_along_best_axis_1e-16_ohm_m2": 15.7, "resistivity_times_mean_free_path_along_worst_axis_1e-16_ohm_m2": 29.3, "spin_polarisation_of_current_percent": 62}, "ground_state": {"method": "r²SCAN", "program": "dft", "energy_above_hull_meV_per_atom": 93, "magnetic_order": "ferromagnetic"}, "notes_on_the_results": {"notes": ["The plasma frequency is 3.55 eV in the ab plane and 2.48 along c, with a root mean square of 3.23.", "The resistivity times λ is 15.7 × 10⁻¹⁶ Ω m² in the ab plane and 29.3 along c, with a harmonic mean of 18.6.", "The mean plasma frequency is 2.91 eV for the majority spin and 1.41 eV for the minority spin, which add in squares. In these sums the two spins have 0.28 and 0.34 states per eV and atom, with root-mean-square velocities of 4.51 and 1.96 × 10⁵ m/s. With one relaxation time, the current's spin polarisation is 62%, in favour of the majority spin."]}, "run_times": {"this_property": ["r²SCAN single point with band energies, 3 runs (8 atoms, 676 k-points, spin-polarised): from 22 s (bands at 70 k-points) to 56 s (bands at 156 k-points) on 16 vCPUs, summing to 1.7 min.", "BoltzTraP2, band interpolation and Boltzmann transport, 2 runs (8 atoms, 20 bands): 7 s (70 irreducible k-points) and 7 s (156 irreducible k-points) on 4 vCPUs (AMD EPYC).", "Together these used 28 vCPU-minutes."]}}